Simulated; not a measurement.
{"formula": "CdS", "space_group": "P6_3mc", "property": "the gap, split-off energies, and Rashba and valley splittings of an insulator", "method": {"name": "a study of the band edges with spin–orbit coupling, starting from the crystal as relaxed in r²SCAN+rVV10", "program": "dft", "settings": {"functional": "r2SCAN"}, "run_in": "r²SCAN with spin–orbit coupling", "as_run": ["The DFT code calculated the crystal again in r²SCAN with spin–orbit coupling, self-consistently and with no atom moved."], "in_general": "The DFT code finds the band edges self-consistently with spin–orbit coupling, on the ground state's structure. A Rashba or other linear coefficient is half the slope at which the spins' branches part, from where time reversal joins them. In r²SCAN, split-off energies lie typically 5% under the measurements in Carrier and Wei (arXiv:cond-mat/0403409). One giant Rashba splitting matches Sakano's photoemission (arXiv:1205.3005). The gaps are too narrow. The DFT code gives the levels and spins. Our own scripts take their differences and slopes, and take the crystal field out of a split-off energy by Hopfield's model."}, "notes": ["The DFT code calculated the crystal again in r²SCAN with spin–orbit coupling, self-consistently and with no atom moved."], "structure": {"cell": {"a": 4.146, "c": 6.731}, "sites": [["Cd", "2b", "1/3", "2/3", 0], ["S", "2b", "1/3", "2/3", 0.3773]], "relaxed_in": "r²SCAN+rVV10", "starting_structure": "a measured one from the Crystallography Open Database"}, "values": {"band_gap_with_spin–orbit_coupling_in_r²SCAN_in_eV": 1.66, "split-off_energy_of_the_valence_edge_in_r²SCAN_in_eV": null, "spin_splitting_at_the_valence_edge_in_r²SCAN_in_meV": 0, "linear_coefficient_of_the_valence_edge's_spin_splitting_in_r²SCAN_in_eV_Å": 0.0, "share_of_Rashba's_pattern_in_the_valence_edge's_spins_in_r²SCAN_in_%": 0, "share_of_the_valence_edge's_spins_on_one_axis_in_r²SCAN_in_%": null, "overall_share_of_the_valence_edge's_spins_on_one_axis_in_r²SCAN_in_%": null, "split-off_energy_of_the_conduction_edge_in_r²SCAN_in_eV": null, "spin_splitting_at_the_conduction_edge_in_r²SCAN_in_meV": 0, "linear_coefficient_of_the_conduction_edge's_spin_splitting_in_r²SCAN_in_eV_Å": 0.01, "share_of_Rashba's_pattern_in_the_conduction_edge's_spins_in_r²SCAN_in_%": 0, "share_of_the_conduction_edge's_spins_on_one_axis_in_r²SCAN_in_%": null, "overall_share_of_the_conduction_edge's_spins_on_one_axis_in_r²SCAN_in_%": null, "valley_splitting_of_the_valence_edge_in_r²SCAN_in_meV": 0}, "notes_on_the_results": {"notes": ["Band gap with the coupling: 1.66 eV, direct, at Γ, against 1.67 eV without it.", "Without the coupling, the valence edge at Γ has three levels within 38 meV. With it, the second pair of levels there lies 13 meV lower than the first, and the third 63 meV lower. The closest fit to one threefold level has a split-off energy of 43 meV. That doesn't count as a value, since unrelated levels can fit so small an energy by chance.", "Without the coupling, the conduction edge isn't a threefold level that lies clear of the other bands, so it gets no split-off energy.", "Spins at the valence edge: the band's two branches lie within 1 meV of each other. Near Γ they have no splitting that is linear in k, or one with a coefficient under 0.05 eV Å.", "Spins at the conduction edge: the band's two branches lie within 1 meV of each other. Near Γ they have no splitting that is linear in k, or one with a coefficient under 0.05 eV Å."]}, "run_times": {"this_calculation": ["r²SCAN single point, 2 runs (4 atoms): 2 s (144 k-points) and 5 s (486 k-points) on 4 vCPUs (Intel Xeon).", "r²SCAN single point with band energies, 2 runs (4 atoms, 144 k-points): 3 s (bands at 3 k-points) and 7 s (bands at 64 k-points) on 4 vCPUs (Intel Xeon).", "r²SCAN+SOC single point with band energies (4 atoms, 144 k-points, with a search for the band edges over many further k-points): 12 s on 16 vCPUs (Intel Xeon).", "Together these used 4.3 vCPU-minutes."]}}